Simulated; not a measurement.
{"formula": "Ir3Sn7", "space_group": "Im-3m", "property": "relaxed structure and formation energy", "method": {"name": "r²SCAN", "program": "our DFT code", "known_error": "On alloys and other crystals with few anions or none in our tests, it missed measured formation enthalpies by 0.05 eV per atom and volumes by 1.5% on average."}, "notes": ["A learned potential took the relaxation's first steps, and DFT finished it. No distortion of lower symmetry was looked for, except any that an order of spins or orbitals brings, so the crystal may be unstable against one.", "The values with spin–orbit coupling rest on a further run, with no atom moved. All the others leave it out. In our tests on six compounds, our DFT code and VASP differed by 0.01 eV per atom on average in the coupling's effect on the formation energy.", "The hull is built from a list of measured and predicted phases of these elements, in the same method. Most of those were relaxed by a learned potential and then loosely by DFT, which in a few left the potential's cell as it was.", "In our tests the cohesive energies of 22 transition metals missed by 0.4 eV per atom on average, and a compound carries its elements' errors in proportion.", "The states at the Fermi level are averaged over about 0.1 eV.", "A label such as Sn1 counts that element's sites, in the structure's order.", "The formation energy is relative to fcc Ir and grey Sn.", "Our list of phases has no other structure of this formula, so none was compared.", "r²SCAN puts grey tin, the reference for Sn, about 0.1 eV per atom too far below white tin, the metal (against the real difference in Mehl et al., arXiv:2010.07168). So a metal's formation energy can be about 0.1 eV too high for each Sn atom, as our fit to measured intermetallics also finds, with a wide scatter. That changes its energy above the hull only where elemental Sn is a competing phase."], "structure": {"cell": {"a": 9.429}, "sites": [["Ir", "12e", 0.3421, 0, 0], ["Sn", "12d", 0.25, 0, 0.5], ["Sn", "16f", 0.1648, 0.1648, 0.1648]], "relaxed_in": "r²SCAN", "before_relaxation": {"source": "a measured one from the Crystallography Open Database", "space_group": "Im-3m", "cell": {"a": 9.353}, "sites": [["Ir", "12e", 0.3428, 0, 0], ["Sn", "12d", 0.25, 0, 0.5], ["Sn", "16f", 0.165, 0.165, 0.165]]}}, "values": {"formation_energy_eV_per_atom": -0.246, "energy_above_hull_meV_per_atom": 23, "cohesive_energy_eV_per_atom": 4.67, "band_gap_eV": 0.0, "states_at_fermi_level_per_eV_per_atom": 0.09, "unenhanced_sommerfeld_coefficient_mJ_per_K2_per_mol_of_atoms": 0.21, "density_g_per_cm3": 11.15, "volume_Å3_per_atom": 20.95, "magnetic_order": "none", "formation_energy_with_spin_orbit_eV_per_atom": -0.227, "band_gap_with_spin_orbit_eV": 0.0, "states_at_fermi_level_with_spin_orbit_per_eV_per_atom": 0.18, "dimensions_of_bonding": 3, "is_polar": false, "nearest_neighbours_Å": {"Ir–Sn": 2.76}, "neighbours": {"Ir": "8 Sn (4 at 2.76 and 4 at 2.79 Å) and 1 Ir at 2.98 Å", "Sn1": "4 Ir at 2.79 Å and 12 Sn (4 at 3.33 and 8 at 3.61 Å)", "Sn2": "3 Ir at 2.76 Å and 10 Sn (1 at 2.78, 3 at 3.11 and 6 at 3.61 Å)"}, "lowest_mixture_of_other_formulas": [{"formula": "IrSn2", "space_group": "Fm-3m", "share_of_atoms": 0.9, "formation_energy_eV_per_atom": -0.298, "structure_is_from": "the Materials Project"}, {"formula": "Sn", "share_of_atoms": 0.1}], "energy_above_that_mixture_meV_per_atom": 23}, "measured": ["Measured at an unlisted temperature: a = 9.353 Å (Schlüter et al., Journal of Solid State Chemistry 173, 418, 2003; COD 1534601). The relaxed volume is 2.5% larger. In the measured cell, the relaxed fractional coordinates put every atom within 0.01 Å of its measured place.", "Measured: volume 20.45 Å³/atom (diffraction)."], "notes_on_the_results": {"notes": ["The relaxed crystal is itself among the listed phases, one from the Materials Project, and the Materials Project or the COD lists a sample in its space group.", "No lower state came from starting with parallel spins.", "It has no gap, as the valence and conduction bands overlap, by at least 0.40 eV.", "With spin–orbit coupling it has no gap, as the valence and conduction bands overlap by at least 0.65 eV. Without it there is none, as they overlap by at least 0.40 eV. The two overlaps come from different k-points, so a change in them needn't all be the coupling's."]}, "run_times": {"relaxation_and_ground_state": ["Our DFT code, r²SCAN single point, 5 runs (20 atoms): from 9 s (5×5×5 k-mesh, light settings) to 40 s (5×5×5 k-mesh, spin-polarised, light settings) on 4 vCPUs (AMD EPYC), summing to 1.9 min.", "Our DFT code, r²SCAN relaxation (20 atoms, 5×5×5 k-mesh, 4 steps): 25 s on 16 vCPUs (AMD EPYC).", "Our DFT code, r²SCAN single point with band energies, 2 runs (20 atoms, 5×5×5 k-mesh): 12 s (bands at 29 k-points) and 26 s (bands at 96 k-points) on 16 vCPUs (AMD EPYC).", "Our DFT code, r²SCAN single point with band energies (20 atoms, 5×5×5 k-mesh, bands at 11 k-points): 25 s on 4 vCPUs (Intel Xeon).", "Our DFT code, r²SCAN single point with density of states (20 atoms, 4×4×4 k-mesh, 8×8×8 k-mesh for the density of states): 7 s on 16 vCPUs (AMD EPYC).", "Our DFT code, r²SCAN+SOC single point with density of states (20 atoms, 4×4×4 k-mesh, 8×8×8 k-mesh for the density of states): 3.0 min on 16 vCPUs (AMD EPYC).", "Our DFT code, r²SCAN+SOC single point with band energies (20 atoms, 4×4×4 k-mesh, bands at 9 k-points): 2.3 min on 16 vCPUs (AMD EPYC).", "Together these used 1.9 vCPU-hours."]}}